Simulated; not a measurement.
{"formula": "ZrSnO4", "space_group": "Cmmm", "property": "electronic permittivity and Born charges", "method": {"name": "HSE06 perturbation theory, with the ions held, on the structure from r²SCAN", "program": "dft", "known_error": "In our tests of HSE06 on 19 crystals without moments, the electronic permittivity was typically 2% from the measured one, and at worst 35% too low."}, "notes": ["The indices and the reflectance, at normal incidence, hold well below the gap and above the vibrations, and the polarisability is by Clausius and Mossotti's relation. A single permittivity is a mean over directions, and the single index and the reflectance follow from the mean electronic permittivity. The principal indices are listed lowest first, and the birefringence is their spread.", "Tensors have x along a and y in the plane of a and b, and a Born tensor is that of the atom at its site's listed position, with a row for each direction of the field. An element's sites are numbered in the structure's order.", "The structure's stability wasn't tested in HSE06.", "The values leave out spin–orbit coupling.", "The remaining notes are on the crystal's structure and ground state.", "The gap in r²SCAN is typically 20 to 30% too narrow, by our tests."], "caution": "The crystal's structure or ground state is in some doubt; see the notes after the results.", "values": {"electronic_permittivity": 4.08, "refractive_index": 2.02, "principal_refractive_indices": [1.968, 1.99, 2.103], "birefringence": 0.135, "reflectance_below_the_gap": 0.114, "electronic_polarisability_Å3_per_formula_unit": 9.09, "electronic_permittivity_tensor": [[3.87, 0, 0], [0, 3.96, 0], [0, 0, 4.42]], "born_charges_e": [{"site": "Zr", "mean": 5.42, "tensor": [[4.41, 0, 0], [0, 5.65, 0], [0, 0, 6.18]]}, {"site": "Sn", "mean": 4.53, "tensor": [[4.92, 0, 0], [0, 4.07, 0], [0, 0, 4.6]]}, {"site": "O1", "mean": -2.58, "tensor": [[-3.28, 0, 0], [0, -1.33, 0], [0, 0, -3.12]]}, {"site": "O2", "mean": -2.4, "tensor": [[-1.39, 0, 0], [0, -3.53, 0], [0, 0, -2.27]]}]}, "structure": {"cell": {"a": 6.799, "b": 6.866, "c": 3.218}, "sites": [["Zr", "2a", 0, 0, 0], ["Sn", "2c", 0.5, 0, 0.5], ["O", "4h", 0.1965, 0, 0.5], ["O", "4i", 0, 0.3076, 0]], "relaxed_in": "r²SCAN", "starting_structure": "a calculated one from the Alexandria database"}, "ground_state": {"method": "r²SCAN", "program": "dft", "energy_above_hull_meV_per_atom": 41, "magnetic_order": "none"}, "notes_on_the_results": {"notes": ["The remaining notes are on the crystal's structure and ground state.", "Learned potentials relaxed some other structures of this formula and put them higher, and DFT didn't calculate them, so one may still be lower."]}, "run_times": {"this_property": ["HSE06 single point (6 atoms, 54 k-points): 7 s on 16 vCPUs (AMD EPYC).", "HSE06 DFPT permittivity and Born charges with their ground state (6 atoms, 54 k-points, 96-point k-mesh for the field's response in a reduced basis, 360-point k-mesh for the sum of the electric susceptibility, 4×4×4 k-mesh for the exact exchange in that response): 8.1 min on 32 vCPUs (AMD EPYC).", "Together these used 4.4 vCPU-hours."]}}